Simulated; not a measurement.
{"formula": "C22H18Br2N2O8", "space_group": "C2/m", "property": "relaxed structure and formation energy", "method": {"name": "r²SCAN+rVV10", "program": "dft", "known_error": "On molecular and organic crystals with hydrogen in our tests, none with a Hubbard U, it put 14 formation energies 0.1 eV per atom below their measured enthalpies, and made volumes 5% too small, on average. Its competing phases and elements may have used any of our builds. Put on one zero, their energies agreed within 0.13 meV per atom in nine of ten, but about one magnetic run in fifty ended in another state."}, "notes": ["The hull is built from a list of measured and predicted phases of these elements, in the same method. Most of those were relaxed by a learned potential and then loosely by DFT, which in a few left the potential's cell as it was.", "The formation energy leaves out zero-point energy, which matters with so much hydrogen, and in our tests those of compounds rich in N–H bonds lay 0.06 to 0.19 eV per atom below their measured enthalpies.", "The cohesive energy is relative to free atoms, and not to free molecules.", "An organic compound can lie far above the hull and still keep, since its bonds change only over high barriers.", "The groups are judged by their atoms' distances, and leave out bonds to metals.", "A label such as C1 counts that element's sites, in the structure's order.", "The formation energy is relative to graphite, H₂ molecules, O₂ molecules, N₂ molecules and solid Br₂.", "Our list of phases has no other structure of this formula, so none was compared.", "In a crystal of molecules, the gap in r²SCAN+rVV10 was typically 35 to 45% narrower than by G₀W₀ in our tests."], "structure": {"cell": {"a": 29.903, "b": 9.319, "c": 3.782, "beta": 91.31}, "sites": [["C", "4g", 0, 0.1453, 0], ["C", "4i", 0.2718, 0, 0.7893], ["C", "4i", 0.3567, 0, 0.0785], ["C", "8j", 0.036, 0.0758, 0.1655], ["C", "8j", 0.0702, 0.1768, 0.3318], ["C", "8j", 0.1641, 0.3701, 0.9952], ["C", "8j", 0.2071, 0.37, 0.1428], ["H", "4g", 0, 0.2611, 0], ["H", "4i", 0.104, 0, 0.5138], ["H", "4i", 0.4249, 0, 0.0357], ["H", "8j", 0.0912, 0.4105, 0.6087], ["H", "8j", 0.1475, 0.2696, 0.9338], ["H", "8j", 0.2235, 0.2692, 0.204], ["O", "8j", 0.0643, 0.308, 0.2952], ["O", "8j", 0.1037, 0.1271, 0.5097], ["N", "4i", 0.4018, 0, 0.231], ["Br", "4i", 0.212, 0, 0.6088]], "relaxed_in": "r²SCAN+rVV10", "before_relaxation": {"source": "a measured one from the Crystallography Open Database", "space_group": "C2/m", "cell": {"a": 30.23, "b": 9.206, "c": 3.862, "beta": 94.64}, "sites": [["C", "4g", 0, 0.1446, 0], ["C", "4i", 0.2721, 0, 0.7891], ["C", "4i", 0.3569, 0, 0.0619], ["C", "8j", 0.0354, 0.0759, 0.1739], ["C", "8j", 0.0699, 0.1769, 0.3383], ["C", "8j", 0.164, 0.3712, 0.9996], ["C", "8j", 0.2068, 0.3704, 0.1406], ["H", "4g", 0, 0.233, 0], ["H", "4i", 0.103, 0, 0.533], ["H", "4i", 0.418, 0, 0.078], ["H", "8j", 0.09, 0.429, 0.64], ["H", "8j", 0.152, 0.285, 0.952], ["H", "8j", 0.219, 0.293, 0.182], ["O", "8j", 0.0645, 0.3069, 0.2942], ["O", "8j", 0.1015, 0.1279, 0.529], ["N", "4i", 0.4016, 0, 0.2176], ["Br", "4i", 0.2131, 0, 0.6116]]}}, "values": {"formation_energy_eV_per_atom": -0.352, "energy_above_hull_meV_per_atom": 214, "cohesive_energy_eV_per_atom": 5.1, "band_gap_eV": 2.55, "gap_is_direct": true, "least_direct_gap_eV": 2.55, "density_g_per_cm3": 1.89, "volume_Å3_per_atom": 10.13, "magnetic_order": "none", "covalent_groups_of_non_metals_per_formula_unit": {"C10H4O8": 1, "C6H7BrN": 2}, "dimensions_of_bonding": 0, "is_polar": false, "nearest_neighbours_Å": {"H–N": 1.02, "C–H": 1.08, "H–O": 1.18, "C–O": 1.24, "C–C": 1.39, "C–Br": 1.9}, "neighbours": {"C1, C6 and C7": "1 H at 1.08 Å and 2 C at 1.39 Å (C–C–C 119 to 125°)", "C2": "2 C at 1.39 Å (122° apart) and 1 Br at 1.90 Å", "C3": "2 C at 1.39 Å and 1 N at 1.46 Å", "C4": "3 C (1 at 1.39, 1 at 1.41 and 1 at 1.52 Å)", "C5": "2 O at 1.24 and 1.28 Å (121° apart) and 1 C at 1.52 Å", "H1, H5 and H6": "1 C at 1.08 Å", "H2": "2 O at 1.18 Å (178° apart)", "H3": "1 N at 1.02 Å, facing 2 O at 2.21 Å (N–H···O 121°)", "H4": "1 N at 1.05 Å, facing 1 O at 1.71 Å (N–H···O 158°)", "O1": "1 C at 1.24 Å", "O2": "1 H at 1.18 Å and 1 C at 1.28 Å", "N": "3 H (1 at 1.02 and 2 at 1.05 Å) and 1 C at 1.46 Å", "Br": "1 C at 1.90 Å"}, "lowest_mixture_of_other_formulas": [{"formula": "C", "share_of_atoms": 0.394}, {"formula": "H2O", "space_group": "R-3", "share_of_atoms": 0.288, "formation_energy_eV_per_atom": -1.067, "structure_is_from": "the Materials Project"}, {"formula": "NH4Br", "space_group": "P-43m", "share_of_atoms": 0.231, "formation_energy_eV_per_atom": -0.6, "structure_is_from": "the Materials Project"}, {"formula": "CO2", "space_group": "Pa-3", "share_of_atoms": 0.086, "formation_energy_eV_per_atom": -1.384, "structure_is_from": "the Materials Project"}], "energy_above_that_mixture_meV_per_atom": 214}, "measured": ["Measured at 298 K: a = 30.230 Å, b = 9.206 Å, c = 3.862 Å and β = 94.64° (Eppel and Bernstein, Crystal Growth & Design, 2009; COD 4508922). The relaxed volume is 1.6% smaller. In the measured cell, the relaxed fractional coordinates put every atom but H within 0.11 Å of its measured place, and every H within 0.28 Å. A measured place of H is often rough, above all where it was found with X-rays, which hardly see H and put it too near the atom that it is bonded to. One C atom's 2 nearest O in the measured crystal lie at a mean of 1.23 Å, and in the relaxed one the same atoms lie at a mean of 1.26 Å. Either the calculation or the measurement may be at fault, since published coordinates are often much less sure than the cell."], "notes_on_the_results": {"notes": ["DFT reaches this structure both by itself and after a learned potential has taken the relaxation's first steps. No distortion of lower symmetry was looked for, except any that an order of spins or orbitals brings, so the crystal may be unstable against one.", "The strongest bonds, judged by their lengths, form separate C₁₀H₄O₈ and C₆H₇NBr groups, and the shortest contact between those is H–O at 1.71 Å. Between atoms other than H it is O–N at 2.71 Å.", "No moments survive from a start with parallel spins.", "The band gap is direct, at the zone-boundary point k = (0.5, 0.5, 0). Here k is in the reciprocal axes of the conventional cell."]}, "run_times": {"relaxation_and_ground_state": ["The learned potential PET-MAD, first guess at the structure, which DFT may not use (52 atoms): 25 s on 4 vCPUs (AMD EPYC).", "r²SCAN+rVV10 single point, 2 runs (52 atoms, 18 k-points, spin-polarised): 10 to 12 s each on 16 vCPUs (AMD EPYC).", "r²SCAN+rVV10 relaxation, 5 runs (52 atoms): from 8 s (18 k-points, 2 steps) to 24 s (15 k-points, 10 steps) on 16 vCPUs (AMD EPYC), summing to 82 s.", "r²SCAN+rVV10 single point with band energies, 3 runs (52 atoms, 18 k-points): from 9 s (bands at 15 k-points) to 14 s (bands at 41 k-points) on 16 vCPUs (AMD EPYC), summing to 37 s.", "Together these used 39 vCPU-minutes."]}}